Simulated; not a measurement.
{"series": "Films of LiCu2Si (space group Fm-3m) with diffuse faces", "what_changes": "the face and the current's direction", "about": "These values are gathered from the members' own records, and the series may have further members that aren't given here. A pair of members is compared in the methods that have both. The methods disagree on it if two put it in opposite orders, each by more than any stated margin, and it's otherwise too close to tell if one is within that margin. Signs are counted likewise. A percentage is null where the mean size is within the margin. Agreement between methods doesn't show that they're right.", "quantities": [{"quantity": "the resistivity at 10 nm and 295 K, in µΩ cm", "methods_and_checks": ["Plane-wave PAW DFT, on perfect crystals, each at its functional's own 0 K lattice. Each film or square line is a flawless single crystal at 295 K, with the bulk's bands, and with walls that are assumed to scatter every electron diffusely. Grain boundaries, liners, surface states and confinement are left out, so the narrowest widths only show that model's limit. It's solved in the relaxation-time approximation, in which each state takes the transport time of the nearest patch of the Fermi surface in the bulk's full Boltzmann solution for scattering by phonons. A mean is over 192 evenly spread orientations, as for long grains in series. This model passed its lab check on elemental metals' films. With diffuse faces the main method differed from 16 measured rises in resistivity of thin single-crystal films, of 6 elemental metals and nearly all from one laboratory, by 39% on average (12 too low), where our limit for passing is 50%, and gave about half of the one magnet's. It differed from 12 less certain values by a factor of 1.5 on average. An earlier study of this model missed a stricter limit on more films. Lines are unchecked. No compound has a firm check. The indices count a conventional cell whose a, b and c are 5.70, 5.70 and 5.70 Å."], "members": [{"member": "(001), with the current along [110]", "r²SCAN": 10.0, "PBEsol": 9.85, "RPBE": 11.1}, {"member": "(001), with the current at right angles to [110]", "r²SCAN": 10.0, "PBEsol": 9.85, "RPBE": 11.1}, {"member": "(110), with the current along [1-10]", "r²SCAN": 8.8, "PBEsol": 8.53, "RPBE": 9.31}, {"member": "(110), with the current at right angles to [1-10]", "r²SCAN": 9.22, "PBEsol": 9.06, "RPBE": 10.1}, {"member": "(111), with the current along [10-1]", "r²SCAN": 10.1, "PBEsol": 9.82, "RPBE": 10.8}, {"member": "(111), with the current at right angles to [10-1]", "r²SCAN": 10.1, "PBEsol": 9.82, "RPBE": 10.8}], "agreement": {"margin": 0.1, "all methods": {"on_each_member's_sign": {"agree": 6, "disagree": 0}, "on_each_pair's_order": {"agree": 9, "disagree": 0, "too_close_to_tell": 6}}, "PBEsol against r²SCAN": {"on_each_member's_sign": {"agree": 6, "disagree": 0}, "on_each_pair's_order": {"agree": 9, "disagree": 0, "too_close_to_tell": 6}, "mean_difference": -0.215, "mean_absolute_difference_as_percent_of_the_mean_size": 2.2, "mean_absolute_difference_in_changes_between_members_as_percent_of_their_mean_size": 12.6}, "RPBE against r²SCAN": {"on_each_member's_sign": {"agree": 6, "disagree": 0}, "on_each_pair's_order": {"agree": 9, "disagree": 0, "too_close_to_tell": 6}, "mean_difference": 0.832, "mean_absolute_difference_as_percent_of_the_mean_size": 8.6, "mean_absolute_difference_in_changes_between_members_as_percent_of_their_mean_size": 47.4}}}]}